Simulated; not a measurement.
{"formula": "Mn4GaSnC2", "space_group": "P-6m2", "property": "Mössbauer parameters", "of": {"nucleus": "119Sn"}, "method": {"name": "r²SCAN", "program": "dft", "known_error": "In our tests its isomer shifts missed 27 measured ones by 0.12 mm/s on average, and its splittings were typically a quarter off, and too large for tin(II)."}, "notes": ["The parameters are for atoms at rest. Velocities are for the γ ray of 23.87 keV. The splitting has the sign of eQVzz, for the excited level's tabulated quadrupole moment Q of −132 mb (Stone, IAEA, INDC(NDS)-0833, 2021).", "The hyperfine field rests on the calculated magnetic order, leaves out its orbital and dipolar parts, and isn't given as a value. At Sb in Pd₂MnSb it was 15% too large (Phys. Rev. C 13, OSTI 7362589).", "The isomer shift is against CaSnO₃ or SnO₂, from the density at the nucleus by a straight line that is fitted to the measured shifts of 27 sites. How well it ranks similar crystals hasn't been tested.", "Spin–orbit coupling is left out, which can move the gradients at and beside Sn. In our tests it moved some heavy elements' by next to nothing, and Bi's in Bi₂Se₃ by over half.", "The gradients are those of the magnetic state, whose order, uneven filling of the orbitals or slight distortion can give a site a gradient or an asymmetry that the structure's symmetry forbids.", "The remaining notes are on the crystal's structure and ground state.", "r²SCAN puts grey tin, the reference for Sn, about 0.1 eV per atom too far below white tin, the metal (against the real difference in Mehl et al., arXiv:2010.07168). So a metal's formation energy can be about 0.1 eV too high for each Sn atom, as our fit to measured intermetallics also finds, with a wide scatter. That changes its energy above the hull only where elemental Sn is a competing phase.", "r²SCAN can give a metal moments that are too large, or that the real one lacks, and can choose the wrong order."], "values": {"sites": {"Sn": {"isomer_shift_mm_per_s": 2.17, "quadrupole_splitting_mm_per_s": 1.25, "Vzz_1e21_V_per_m2": -15.1, "asymmetry": 0, "Vzz_axis": "along c", "contact_hyperfine_field_T": null}}}, "structure": {"cell": {"a": 3.002, "c": 12.739}, "sites": [["Mn", "2g", 0, 0, 0.3166], ["Mn", "2h", "1/3", "2/3", 0.1592], ["Ga", "1a", 0, 0, 0], ["Sn", "1d", "1/3", "2/3", 0.5], ["C", "2i", "2/3", "1/3", 0.2378]], "relaxed_in": "r²SCAN", "starting_structure": "a calculated one from the Open Quantum Materials Database"}, "ground_state": {"method": "r²SCAN", "program": "dft", "energy_above_hull_meV_per_atom": 94, "magnetic_order": "antiferromagnetic"}, "notes_on_the_results": {"notes": ["At Sn the calculation gives a contact hyperfine field of size 76.9 T.", "By Löwdin's projections, Sn's valence shell holds 1.49 s and 2.89 p electrons, of which the p orbital along the axis of Vzz holds 1.19 electrons, and the two across it 0.85 each on average. These counts move charge from anions to cations, so they compare only between sites with like neighbours, and to about 0.03 electron. In our tests such counts followed large changes of a gradient, but not always those of about 10%. In a few test crystals an s electron was worth about +3.6 mm/s of shift, and a p electron −0.4."]}, "run_times": {"this_property": ["r²SCAN single point with electric field gradients, 2 runs (16 atoms, spin-polarised): 51 s (512 k-points) and 95 s (1,323 k-points) on 16 vCPUs (AMD EPYC).", "r²SCAN single point (16 atoms, 512 k-points, spin-polarised): 76 s on 16 vCPUs (AMD EPYC).", "Together these used 59 vCPU-minutes."]}}